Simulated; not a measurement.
{"formula": "MnSi", "space_group": "P2_13", "property": "a calculation that gave no result", "of": "relaxed structure and ground state", "method": {"name": "r²SCAN", "program": "ABINIT 10.8.3", "in_general": "The crystal is relaxed with density functional theory in ABINIT, a plane-wave PAW code, using r²SCAN, a meta-GGA functional, with spin. DFT starts from a learned potential's guess (PET-MAD or PET-OMat) where that lies near the starting structure, and from the starting structure too where the guess goes far. A few collinear magnetic orders are tried wherever a moment survives, and the relaxation keeps the starting symmetry unless such an order lowers it. All this is at 0 K, for perfectly ordered crystals, without zero-point energy, spin–orbit coupling, a Hubbard U or long-range dispersion forces. ABINIT's PAW files are the JTH set, which was made with PBE."}, "notes": ["Its times may leave out other runs that it had begun."], "structure": {"relaxed_in": null, "starting_structure": "a measured one from the Crystallography Open Database", "before_relaxation": {"space_group": "P2_13", "cell": {"a": 4.556}, "sites": [["Mn", "4a", 0.1119, 0.1119, 0.1119], ["Si", "4a", 0.4038, 0.4038, 0.4038]]}}, "notes_on_the_results": {"notes": ["The electrons did not reach self-consistency."]}, "run_times": {"this_calculation": ["ABINIT, r²SCAN single point (8 atoms, 54 k-points, spin-polarised, light settings): 1.8 min on 16 vCPUs (AMD EPYC).", "The learned potential PET-OMat, finite-difference Hessian to precondition DFT's relaxation (8 atoms): 9 s on 4 vCPUs (Intel Xeon).", "ABINIT, r²SCAN relaxation, with its SCF unconverged, 2 runs (8 atoms, 250 k-points, spin-polarised): 78 to 83 min each on 16 vCPUs (AMD EPYC).", "ABINIT, check of an input that wasn't run, unfinished: 2 s on 16 vCPUs (AMD EPYC).", "Together these used 43 vCPU-hours."]}}